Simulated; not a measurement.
{"title": "The residual resistivity of Nb (bcc) with N between the sites, 6.0 for each 100 of all its sites", "composition, at.%": {"Nb": 94.3, "N": 5.7}, "the perfect crystal": "Nb (bcc), Im-3m (229)", "series": ["The residual resistivity of Nb (bcc) with N between the sites", "The residual resistivity of Nb (bcc) with defects, about 6 for each 100 of all the crystal's sites", "The residual resistivity of conductors with N between the sites, about 6 for each 100 of all the crystal's sites"], "method": "The Kubo–Greenwood formula, summed by our own script on the levels and velocities of plane-wave PAW DFT in VASP 6.6.1, in r²SCAN, PBEsol and LDA, all on structures that PBEsol relaxed at 520 eV on 2×2×2 k-points. Each method has one self-consistent run on each cell, on 8 other inequivalent k-points, at 400 eV, with a Gaussian smearing of 0.1 eV and the PBE PAW datasets N and Nb_pv. The runs have no spin, and no moments were tried. A periodic cell conducts perfectly by itself, so each one's conductivity, as a mean over directions, was summed with an added scattering rate η of 0.1 to 0.5 eV (a Lorentzian's half width), and fitted to 1/(ρ + aη) + cη. The result is the cells' mean ρ, and the extrapolation is our own. The atoms are at rest, so it leaves out phonons, as well as grain boundaries, surfaces, spin–orbit coupling and localisation beyond the cell.", "structures found by": "Three supercells of different shapes each had 200 Nb sites. In each, 12 N atoms were put at random, but at least 2.45 Å apart, on images of one place. That place is the lowest that the learned potential PET-MAD found for a lone one, by relaxing it from 3 holes and points between neighbours. Each cell was shaken and relaxed on PET-MAD, and PBEsol then relaxed its atoms and its cell. The disorder is frozen in, and wasn't annealed. We didn't calculate whether the crystal would hold so much, or would hold it in this form, so a real film may instead have other defects, clusters or a second phase.", "our tests": "We compared about 680 of our results with about 3 defects for each 100 sites, in PBEsol, with the dilute limit by another method and program, which they needn't match exactly. In hosts with ample carriers, about 530 defects with no spin gave a median of 0.99 times that limit, with four fifths between 0.78 and 1.22 times, and all between 0.3 and 2.5. Another 70 weak scatterers, whose limit is under 5 µΩ·cm, gave 0.8 to 2.3 times, and 34 that were run with spin 0.2 to 1.9. In semimetals and other hosts with few carriers, 46 gave 0.1 to 3.3 times. That leaves out the cases that we call unresolved and ten whose guests lay in another place, and no larger amount was compared. The functionals share these errors, so their spread is no bound on them.", "lab check": "This method narrowly passed its lab check on crystals. r²SCAN (or PBEsol, for three with moments) was off by a factor of 1.32 on average, where our limit for passing is 1.35, against the measured residual resistivities of 21 crystals with 2 to 26% of vacancies or solutes. It gave 0.6 to 1.3 times the measured value, but 3.5 times for one nitride whose perfect crystal is unstable. It put in the right order all ten pairs that differ only in amount, and whose measured values differ by over 20%. None had interstitials or exchanged atoms, and none was of NiAl, TiN, Ru, Mo, Rh or Ir.", "results": {"r²SCAN": {"the residual resistivity, in µΩ·cm": 28.3, "the same from each cell alone, µΩ·cm": [30.1, 27.3, 27.3], "the same from η of 0.2 to 0.6 eV, µΩ·cm": 28.9, "the same for the perfect crystal, which should give zero, µΩ·cm": 0.1, "states at the Fermi level, per eV and atom": 1.1, "the perfect crystal's states there": 1.4}, "PBEsol": {"the residual resistivity, in µΩ·cm": 27.0, "the same from each cell alone, µΩ·cm": [28.6, 26.1, 26.4], "the same from η of 0.2 to 0.6 eV, µΩ·cm": 27.7, "the same for the perfect crystal, which should give zero, µΩ·cm": 0.1, "states at the Fermi level, per eV and atom": 1.1, "the perfect crystal's states there": 1.5}, "LDA": {"the residual resistivity, in µΩ·cm": 26.6, "the same from each cell alone, µΩ·cm": [28.0, 25.7, 26.0], "the same from η of 0.2 to 0.6 eV, µΩ·cm": 27.3, "the same for the perfect crystal, which should give zero, µΩ·cm": 0.1, "states at the Fermi level, per eV and atom": 1.1, "the perfect crystal's states there": 1.5}}, "the methods' range, as % of their mean": 6, "the resistivity over the number of defects for each 100 of all the sites, µΩ·cm": {"r²SCAN": 4.7, "PBEsol": 4.5, "LDA": 4.4}, "each element's rough share of the states at the Fermi level within the atoms' spheres, in r²SCAN, %": {"Nb": 100, "N": 0}, "the relaxed cells, in PBEsol": {"density, g/cm³": 8.56, "the perfect crystal's density, g/cm³": 8.7, "swelling over the perfect crystal with as many sites, % by volume (unsure by 0.5 points or more)": 2.5, "a guest's mean number of host atoms within 1.25 times its distance from the second nearest": {"Nb": 6.0}, "the largest principal strain of any cell against the perfect crystal, at equal volumes, % (unsure by up to 2 points)": 1.9, "rms move of the atoms from their sites, Å": 0.17, "shortest and typical distance from an atom of the first element to the nearest of the second, Å": {"N–N": [2.96, 4.05], "N–Nb": [1.99, 2.02], "Nb–Nb": [2.63, 2.77]}}, "the first cell": {"vectors, Å": [[-3.321, -6.606, -13.293], [3.318, -13.205, 6.644], [-14.919, -1.651, 4.978]], "atoms, Å": [["N", -4.96, -11.6, 0.02], ["N", -3.33, -8.24, -11.73], ["N", -3.32, -8.23, 3.41], ["N", -14.88, -11.52, -3.43], ["N", -6.6, -14.94, 8.3], ["N", -8.21, -4.95, 3.3], ["N", -11.55, -6.64, -0.02], ["N", -13.36, -4.96, -1.73], ["N", -1.74, -13.2, -1.65], ["N", 0.06, -9.79, -1.53], ["N", -1.69, -8.23, -6.65], ["N", -11.63, -16.51, -4.96], ["Nb", -9.93, -19.97, -3.4], ["Nb", -8.31, -18.17, -4.95], ["Nb", -6.68, -16.51, -6.59], ["Nb", -6.62, -19.76, -3.27], ["Nb", -5.02, -18.11, -4.96], ["Nb", -3.32, -16.46, -6.62], ["Nb", -1.65, -14.76, -8.26], ["Nb", -1.69, -18.13, -5.01], ["Nb", -14.91, -14.83, -5.01], ["Nb", -13.23, -13.28, -6.78], ["Nb", -14.94, -18.13, -1.67], ["Nb", -13.21, -16.46, -3.38], ["Nb", -11.58, -14.49, -4.96], ["Nb", -9.84, -13.17, -6.6], ["Nb", -8.28, -11.48, -8.24], ["Nb", -6.66, -9.84, -9.93], ["Nb", -5.34, -8.22, -11.69], ["Nb", -13.25, -19.76, -0.06], ["Nb", -11.63, -18.14, -1.67], ["Nb", -10.05, -16.53, -3.36], ["Nb", -8.32, -14.85, -4.97], ["Nb", -6.62, -13.18, -6.65], ["Nb", -4.89, -11.47, -8.29], ["Nb", -3.3, -9.82, -10.17], ["Nb", -8.33, -18.14, -1.64], ["Nb", -6.73, -16.49, -3.31], ["Nb", -5.0, -14.85, -5.02], ["Nb", -3.3, -13.15, -6.64], ["Nb", -1.58, -11.47, -8.38], ["Nb", -5.04, -18.16, -1.66], ["Nb", -3.41, -16.55, -3.38], ["Nb", -1.67, -14.86, -5.01], ["Nb", -0.02, -16.58, -3.39], ["Nb", -16.23, -9.83, -6.83], ["Nb", -14.87, -8.19, -8.43], ["Nb", -14.78, -11.6, -5.45], ["Nb", -13.17, -9.77, -6.73], ["Nb", -11.55, -8.22, -8.31], ["Nb", -14.92, -14.8, -1.65], ["Nb", -13.33, -13.07, -3.29], ["Nb", -11.55, -11.46, -4.92], ["Nb", -9.87, -9.83, -6.57], ["Nb", -8.27, -8.23, -8.27], ["Nb", -6.7, -6.57, -9.95], ["Nb", -13.29, -16.48, -0.04], ["Nb", -11.62, -14.83, -1.63], ["Nb", -9.94, -13.14, -3.23], ["Nb", -8.27, -11.55, -4.95], ["Nb", -6.57, -9.88, -6.66], ["Nb", -4.95, -8.23, -8.36], ["Nb", -3.33, -6.65, -10.15], ["Nb", -11.66, -18.12, 1.63], ["Nb", -9.99, -16.48, 0.01], ["Nb", -8.34, -14.85, -1.63], ["Nb", -6.66, -13.25, -3.39], ["Nb", -4.98, -11.56, -5.06], ["Nb", -3.24, -9.83, -6.68], ["Nb", -16.45, -9.99, -3.7], ["Nb", -8.31, -18.14, 1.66], ["Nb", -6.7, -16.48, -0.01], ["Nb", -5.04, -14.89, -1.7], ["Nb", -3.24, -13.25, -3.3], ["Nb", -1.71, -11.58, -4.98], ["Nb", -3.43, -16.57, 0.0], ["Nb", -1.74, -15.23, -1.69], ["Nb", -0.1, -13.2, -3.25], ["Nb", -0.14, -16.63, -0.01], ["Nb", -14.83, -8.15, -5.09], ["Nb", -13.25, -6.55, -6.67], ["Nb", -15.02, -11.41, -1.43], ["Nb", -13.3, -9.89, -3.37], ["Nb", -11.56, -8.22, -4.96], ["Nb", -9.97, -6.58, -6.64], ["Nb", -13.22, -13.22, 0.0], ["Nb", -11.61, -11.5, -1.62], ["Nb", -9.92, -9.9, -3.28], ["Nb", -8.25, -8.25, -4.99], ["Nb", -6.62, -6.63, -6.66], ["Nb", -5.05, -5.05, -8.36], ["Nb", -13.4, -16.47, 3.25], ["Nb", -11.67, -14.84, 1.65], ["Nb", -9.95, -13.2, 0.04], ["Nb", -8.27, -11.58, -1.64], ["Nb", -6.63, -9.9, -3.38], ["Nb", -4.96, -8.25, -4.99], ["Nb", -3.28, -6.7, -6.71], ["Nb", -10.01, -16.58, 3.36], ["Nb", -8.34, -14.87, 1.67], ["Nb", -6.57, -13.18, 0.02], ["Nb", -4.97, -11.57, -2.01], ["Nb", -3.34, -9.87, -3.33], ["Nb", -1.72, -8.16, -4.61], ["Nb", -6.65, -16.52, 3.28], ["Nb", -5.06, -14.9, 1.66], ["Nb", -3.37, -13.17, -0.1], ["Nb", -1.59, -11.19, -1.6], ["Nb", -14.85, -11.53, 1.42], ["Nb", -1.75, -14.93, 1.63], ["Nb", -0.18, -13.24, -0.04], ["Nb", 1.52, -14.86, 1.66], ["Nb", -16.67, -6.68, -3.44], ["Nb", -15.03, -8.31, -1.72], ["Nb", -13.29, -6.55, -3.3], ["Nb", -13.2, -9.8, 0.03], ["Nb", -11.57, -8.2, -1.62], ["Nb", -9.89, -6.66, -3.39], ["Nb", -8.33, -4.97, -5.03], ["Nb", -13.34, -13.12, 3.38], ["Nb", -11.58, -11.53, 1.68], ["Nb", -9.88, -9.93, 0.03], ["Nb", -8.19, -8.36, -1.73], ["Nb", -6.58, -6.64, -3.36], ["Nb", -5.04, -5.0, -5.0], ["Nb", -11.72, -14.87, 4.97], ["Nb", -10.02, -13.25, 3.33], ["Nb", -8.32, -11.58, 1.74], ["Nb", -6.54, -10.03, 0.03], ["Nb", -4.9, -8.29, -1.61], ["Nb", -3.35, -6.56, -3.21], ["Nb", -1.78, -4.99, -4.96], ["Nb", -10.09, -16.62, 6.5], ["Nb", -8.34, -14.92, 4.96], ["Nb", -6.73, -13.28, 3.43], ["Nb", -5.05, -11.67, 2.04], ["Nb", -3.41, -10.0, 0.13], ["Nb", -1.54, -8.22, -1.49], ["Nb", -4.98, -14.9, 4.97], ["Nb", -3.33, -13.34, 3.37], ["Nb", -1.68, -11.67, 1.73], ["Nb", 0.02, -9.87, 0.49], ["Nb", -1.64, -14.88, 4.94], ["Nb", -0.03, -13.25, 3.3], ["Nb", 1.64, -11.59, 1.75], ["Nb", -15.4, -4.95, -1.76], ["Nb", -14.89, -8.2, 1.75], ["Nb", -13.57, -6.5, -0.13], ["Nb", -11.33, -5.08, -1.61], ["Nb", -13.28, -9.94, 3.4], ["Nb", -11.55, -8.19, 1.57], ["Nb", -9.51, -6.73, -0.07], ["Nb", -8.17, -4.97, -1.8], ["Nb", -6.66, -3.33, -3.39], ["Nb", -11.61, -11.57, 5.04], ["Nb", -9.94, -9.9, 3.37], ["Nb", -8.16, -8.33, 1.7], ["Nb", -6.47, -6.72, -0.07], ["Nb", -4.93, -4.98, -1.68], ["Nb", -3.38, -3.33, -3.36], ["Nb", -11.7, -14.87, 8.32], ["Nb", -10.07, -13.28, 6.58], ["Nb", -8.35, -11.59, 5.02], ["Nb", -6.65, -9.91, 3.47], ["Nb", -4.86, -8.31, 1.81], ["Nb", -3.27, -6.6, 0.07], ["Nb", -1.64, -4.96, -1.65], ["Nb", -8.64, -14.96, 8.26], ["Nb", -6.64, -13.35, 6.71], ["Nb", -5.02, -11.64, 5.12], ["Nb", -3.28, -10.26, 3.46], ["Nb", -1.73, -8.19, 1.86], ["Nb", 0.06, -6.53, 0.06], ["Nb", -3.27, -13.17, 6.64], ["Nb", -1.63, -11.61, 5.08], ["Nb", 0.01, -9.89, 3.47], ["Nb", -0.03, -13.14, 6.6], ["Nb", 1.64, -11.52, 5.01], ["Nb", -15.03, -4.94, 1.67], ["Nb", -13.21, -6.63, 3.24], ["Nb", -11.56, -5.05, 1.51], ["Nb", -9.9, -3.24, 0.01], ["Nb", -13.2, -9.85, 6.75], ["Nb", -11.56, -8.28, 4.92], ["Nb", -9.78, -6.53, 3.24], ["Nb", -8.12, -4.94, 1.28], ["Nb", -6.49, -3.31, -0.12], ["Nb", -11.63, -11.54, 8.35], ["Nb", -9.87, -9.91, 6.73], ["Nb", -8.22, -8.26, 5.01], ["Nb", -6.63, -6.54, 3.34], ["Nb", -4.92, -4.92, 1.61], ["Nb", -3.31, -3.32, -0.07], ["Nb", -1.71, -1.65, -1.72], ["Nb", -10.04, -13.21, 10.0], ["Nb", -8.35, -11.92, 8.32], ["Nb", -6.72, -9.94, 6.78], ["Nb", -4.88, -8.25, 4.98], ["Nb", -3.28, -6.22, 3.37], ["Nb", -1.6, -4.87, 1.63], ["Nb", 0.02, -3.22, -0.03], ["Nb", -1.71, -8.21, 4.98], ["Nb", 0.03, -6.52, 3.34], ["Nb", -13.3, -3.36, 3.26], ["Nb", -13.22, -6.63, 6.51], ["Nb", -11.52, -4.99, 4.78], ["Nb", -9.78, -3.35, 3.18], ["Nb", -7.89, -1.67, 1.64], ["Nb", -11.54, -11.53, -7.98], ["Nb", -6.6, -3.39, 3.36], ["Nb", -4.96, -1.61, 1.64], ["Nb", -0.03, -0.03, -0.01]]}, "run_times": ["relaxations with the learned potential PET-MAD, and not DFT, 5 runs (55 to 212 atoms): 33 to 45 s each on 4 vCPUs (AMD EPYC).", "PBEsol relaxation, in VASP, 4 runs (200 to 212 atoms): 3,508 to 19,829 s each on 32 vCPUs (AMD EPYC, Intel Xeon).", "r²SCAN single point with optical matrix elements, in VASP, 6 runs (200 to 212 atoms): 5,649 to 11,015 s each on 32 vCPUs (AMD EPYC).", "PBEsol single point with optical matrix elements, in VASP, 6 runs (200 to 212 atoms): 2,806 to 10,863 s each on 32 vCPUs (AMD EPYC, Intel Xeon).", "LDA single point with optical matrix elements, in VASP, 6 runs (200 to 212 atoms): 3,274 to 14,974 s each on 32 vCPUs (AMD EPYC, Intel Xeon)."]}